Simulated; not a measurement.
{"formula": "CaPb2SnS4", "space_group": "P2/m", "property": "band gap", "method": {"name": "HSE06, without phonons or spin–orbit coupling, but for the values that name the coupling", "program": "dft", "known_error": "In our tests on 27 semiconductors to which it gave under 1 eV, HSE06 missed the measured gap by 0.2 eV on average."}, "notes": ["The change that spin–orbit coupling makes to the gap is from HSE06 made self-consistent with it.", "The gap with the coupling is the one to compare with measurement.", "In our tests on 16 gaps under 4 eV, HSE06 with the coupling was 0.2 eV narrower than measured on average, and it can be 1 eV narrower in an ionic crystal.", "Coordinates of k are in the reciprocal axes of the conventional cell."], "caution": "Some of these results are doubtful; see the notes after them.", "structure": {"cell": {"a": 7.165, "b": 4.122, "c": 7.165, "beta": 109.32}, "sites": [["Ca", "1a", 0, 0, 0], ["Pb", "1f", 0, 0.5, 0.5], ["Pb", "1g", 0.5, 0, 0.5], ["Sn", "1e", 0.5, 0.5, 0], ["S", "2m", 0.2502, 0, 0.7618], ["S", "2n", 0.2422, 0.5, 0.2359]], "relaxed_in": "r²SCAN+rVV10", "starting_structure": "a calculated one from the Alexandria database"}, "values": {"band_gap_eV": 0.42, "gap_type": "indirect", "valence_top_at": "Γ", "conduction_bottom_at": "zone-boundary point k = (0.5, 0.5, −0.5)", "least_direct_gap_eV": 0.48, "least_direct_gap_at": "Γ", "band_gap_with_spin_orbit_eV": 0.06, "least_direct_gap_with_spin_orbit_eV": 0.12}, "ground_state": {"method": "r²SCAN+rVV10", "program": "dft", "energy_above_hull_meV_per_atom": 37, "band_gap_eV": 0.23, "band_gap_with_spin_orbit_eV": 0.0, "magnetic_order": "none"}, "notes_on_the_results": {"notes": ["In so narrow a gap the coupling may have inverted the bands, which this calculation doesn't check."]}, "run_times": {"this_property": ["HSE06 single point with band energies, 4 runs (8 atoms): from 15 s (48 k-points, bands at 2 k-points) to 24 s (80 k-points, bands at 5 k-points) on 16 vCPUs (Intel Xeon), summing to 78 s.", "HSE06+SOC single point with band energies, 3 runs (8 atoms, 48 k-points): from 1.8 min to 2.2 min (both of those: bands at 5 k-points) on 16 vCPUs (Intel Xeon), summing to 5.9 min.", "Together these used 1.9 vCPU-hours."]}}